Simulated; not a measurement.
{"formula": "C12H14O16Zn3", "space_group": "P-1", "property": "effective masses", "method": {"name": "r²SCAN+rVV10 without spin–orbit coupling or phonons, as the bare bands' conductivity masses, averaged over each edge's carriers at 300 K", "program": "The DFT code and BoltzTraP2 26.3.1"}, "notes": ["A carrier's mass is the harmonic mean over directions.", "The distance to the next band is the least at one k-point, among the states within 0.1 eV of the edge.", "Values are capped at 50 mₑ. A heavier mass is only rough, and the interpolation's noise can make it far too light.", "Coordinates of k are in the reciprocal axes of the conventional cell.", "The remaining notes are on the crystal's structure and ground state.", "The gap in r²SCAN+rVV10 is typically 20 to 30% too narrow, by our tests."], "caution": "Some of these results are doubtful; see the notes after them.", "structure": {"cell": {"a": 6.369, "b": 6.989, "c": 9.673, "alpha": 84.36, "beta": 77.54, "gamma": 79.83}, "sites": [["Zn", "1a", 0, 0, 0], ["Zn", "2i", 0.4464, 0.7684, 0.3392], ["H", "2i", 0.0639, 0.4574, 0.7357], ["H", "2i", 0.1169, 0.408, 0.3618], ["H", "2i", 0.2093, 0.5092, 0.056], ["H", "2i", 0.2124, 0.7672, 0.8141], ["H", "2i", 0.2748, 0.0504, 0.6134], ["H", "2i", 0.3338, 0.1841, 0.4793], ["H", "2i", 0.4071, 0.3389, 0.1186], ["C", "2i", 0.0076, 0.6058, 0.6964], ["C", "2i", 0.0832, 0.2657, 0.1785], ["C", "2i", 0.1734, 0.0573, 0.2294], ["C", "2i", 0.1972, 0.6792, 0.5956], ["C", "2i", 0.2617, 0.353, 0.073], ["C", "2i", 0.3304, 0.2684, 0.9289], ["O", "2i", 0.0898, 0.7441, 0.8939], ["O", "2i", 0.133, 0.9148, 0.177], ["O", "2i", 0.2516, 0.6178, 0.4719], ["O", "2i", 0.2839, 0.1089, 0.9049], ["O", "2i", 0.2951, 0.7971, 0.6381], ["O", "2i", 0.2917, 0.0408, 0.3215], ["O", "2i", 0.3022, 0.1833, 0.5825], ["O", "2i", 0.4416, 0.3691, 0.8333]], "relaxed_in": "r²SCAN+rVV10", "starting_structure": "a measured one from the Crystallography Open Database"}, "values": {"electron_mass_mₑ": 6.3, "electron_masses_by_direction_mₑ": {"at 8° from [1−1−1]": 4.2, "at 24° from [11−1]": 6.6, "at 17° from a": 12}, "electron_mass_within_layers_mₑ": 6.7, "electron_density_of_states_mass_mₑ": 10, "effective_density_of_conduction_states_at_300_K_per_cm3": 8e+20, "conduction_bottom_at": "near k = (0.19, −0.04, 0.21)", "distance_to_the_next_conduction_band_eV": 0.01, "hole_mass_mₑ": 12, "hole_masses_by_direction_mₑ": {"along [110]": 4.5, "at 11° from [1−1−1]": "over 50", "at 7° from [1−11]": "over 50"}, "hole_mass_within_layers_mₑ": 14, "hole_density_of_states_mass_mₑ": 13, "effective_density_of_valence_states_at_300_K_per_cm3": 1.2e+21, "valence_top_at": "near k = (−0.19, 0.22, 0.3)", "distance_to_the_next_valence_band_eV": 0.26}, "ground_state": {"method": "r²SCAN+rVV10", "program": "dft", "energy_above_hull_meV_per_atom": 123, "magnetic_order": "none"}, "notes_on_the_results": {"notes": ["Holes, whose edge lies at a point near k = (−0.19, 0.22, 0.3): 4.47 mₑ along [110], 61 at 11° from [1−1−1] and 100 at 7° from [1−11], with a harmonic mean of 12.0. Within the layers the mass runs from 7.51 mₑ along a to 71 at 4° from the normal to the ab plane, with a harmonic mean of 13.6, or 13.1 with the heavier counted as 50. Their density-of-states mass, with all bands and valleys, is 13.2 mₑ. At the edge's own wavevector, the next band lies 0.38 eV lower. Among the states within 0.1 eV of the edge, that vertical distance falls to about 0.26 eV.", "The remaining notes are on the crystal's structure and ground state.", "Its volume ends 6% smaller than in the measured structure from which it began. The calculation leaves out thermal and zero-point expansion."], "on_the_method": {"known_error": "We have no test on bands as narrow as its electrons' and holes', whose masses depend strongly on the functional, and whose real carriers often hop as small polarons."}}, "run_times": {"this_property": ["r²SCAN+rVV10 single point with band energies, 6 runs (45 atoms, 30 k-points): from 7 s (bands at 2 k-points) to 54 s (bands at 320 k-points) on 16 vCPUs (AMD EPYC), summing to 3.4 min.", "BoltzTraP2, band interpolation and Boltzmann transport (45 atoms, 8 bands, 427 irreducible k-points): 9 s on 4 vCPUs (Intel Xeon).", "Together these used 54 vCPU-minutes."]}}